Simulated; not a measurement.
{"title": "H* → H(g), at a surface N atom on H-covered GaN(000-1)", "sort": "desorption of a radical", "process": "epitaxy on GaN from the vapour, or its doping, pretreatment or contamination", "equation": "H* → H(g)", "surface": "H-covered GaN(000-1): the face that ends in N. Three top atoms in four bear H. The site is two neighbouring top atoms (N and N), which each bear H. The step takes place at the first of those two atoms. In the equation, * marks a group on the surface.", "series": [{"series": "desorption of a radical, as the crystal changes (reaction: H* → H(g); face: (000-1); cover of the other sites: H; other atom's group: H)", "what_changes": "the crystal", "here": "GaN, at a surface N atom, with one top atom in four uncovered"}, {"series": "desorption of a radical, as the reaction changes (crystal: GaN; face: (000-1); cover of the other sites: H; other atom's group: H; at a surface N atom, with one top atom in four uncovered)", "what_changes": "the reaction", "here": "H* → H(g)"}, {"series": "desorption of a radical, as the face changes (reaction: H* → H(g); crystal: GaN; cover of the other sites: H; other atom's group: H)", "what_changes": "the face", "here": "(000-1), at a surface N atom, with one top atom in four uncovered"}], "method": {"slab": "The slab has 8 atomic layers, and was built at the bulk's r²SCAN+rVV10 lattice constants. Its lowest two layers are held, as is the underside's ending of H on three dangling bonds in four and NH₃ on the fourth. The top's reconstruction and cover were chosen, and weren't tested against others. For this record DFT relaxed all but the 45 held atoms of the slab's 126 (Ga₄₈N₅₁H₂₇), in a periodic cell of 11.01 by 11.01 Å at 120° (1.05 nm²) that is 25 Å high.", "dft": "Plane-wave PAW DFT in our DFT code, with a cutoff of 510 eV (around which the plane waves fade out), a 2×2 mesh of k-points shifted from Γ by 0.5 and 0.5 of a step, Gaussian smearing of 0.02 eV and a dipole correction. Each gas is one molecule in a box, at the same cutoff. Structures were converged on r²SCAN+rVV10's own forces, to 0.03 eV/Å unless a doubt says otherwise, by our optimiser, in which a learned potential only chooses the next point. Each energy is then a single point with a search for lower electronic states, magnetic ones included. The values in HSE06-D3(BJ), rev-vdW-DF2, RPBE and ωB97M-V are such single points on r²SCAN+rVV10's structures, and not those methods' own minima or saddles. RPBE has no dispersion term, so can put a state that dispersion binds, as it does a large adsorbed molecule, far too high.", "search": "Where a state's sites or forms were searched, that was done with the potential PET-MAD (PET-MAD-S 1.6, learned from r²SCAN without spin), with D3(BJ) added. DFT relaxed the lowest few, and its lowest is given, passing over any that were seen to have split or swapped atoms. A lower form may exist."}, "known_errors": ["Too few measurements were found to check this sort of step. Against the measured barrier to methyl's desorption from GaAs(001), whose face and coverage needn't be ours, r²SCAN+rVV10 was 0.37 eV too low (19% of its size). On the same structures the error was 0.26 eV (13%) in HSE06-D3(BJ), 0.36 eV (18%) in rev-vdW-DF2, 0.74 eV (38%) in RPBE.", "On our structures, mostly of non-metals, VASP's single points repeated 133 of r²SCAN+rVV10's barriers to 0.008 eV on average (1% of their mean size), and 159 reaction energies to 0.012 eV (1%). A finer k-mesh moved such values by under 0.01 eV on average (under 1%), and by 0.17 eV at most.", "Energies are electronic ones, extrapolated to no smearing, with no zero-point, thermal or entropy terms and no spin–orbit coupling. They hold for this slab and coverage, and the slab's size wasn't varied for this case."], "values": [{"quantity": "desorption energy", "definition": "The energy that it takes to break the N–H bond and carry the radical to the gas, with the surface relaxed before and after. No path between the two was calculated.", "eV": {"r²SCAN+rVV10": 4.72, "HSE06-D3(BJ)": 4.85, "rev-vdW-DF2": 4.81, "RPBE": 4.54}, "agreement": "The slab's 3 methods with dispersion agree on the sign, and span 0.13 eV, or 3% of r²SCAN+rVV10's value. RPBE, without dispersion, has the same sign as r²SCAN+rVV10."}], "states": {"about": "All of these are r²SCAN+rVV10's, unless a key names another method. An atom's number is its place in the cell, and a bonded neighbour is any atom within about 1.3 times the sum of the covalent radii, which at a saddle can be a mere contact. Atoms' moments are Hirshfeld's. A slab's gap and edges are those of the whole thin slab at its k-points, surface states and underside included, so they aren't the material's own. Those points omit Γ, so they can overstate even the slab's gap, and serve only to compare states. The dipole is the whole cell's, and is positive where its positive end is on top.", "each": [{"state": "the surface before", "formula": "Ga₄₈N₅₁H₂₇", "forms_relaxed_by_dft": 2, "bonded_neighbours_Å": {"N5": "H125 1.02, Ga18 1.94, Ga15 1.96, Ga19 1.96", "H125": "N5 1.02"}, "bader_charges_e": {"N5": -1.47, "H125": 0.35}, "gap_eV": {"r²SCAN+rVV10": 3.11, "HSE06-D3(BJ)": 3.84}, "band_edges_from_the_vacuum_eV": {"r²SCAN+rVV10": {"highest_filled": -4.45, "lowest_empty": -1.34}, "HSE06-D3(BJ)": {"highest_filled": -4.94, "lowest_empty": -1.1}}, "dipole_e_Å": 0.14, "positions_Å": "N5 1.83 3.18 16.64; Ga15 0.95 1.52 16.06; Ga18 3.67 3.18 16.01; Ga19 0.95 4.83 16.05; H125 1.85 3.18 17.66"}, {"state": "the surface after", "formula": "Ga₄₈N₅₁H₂₆", "forms_relaxed_by_dft": 2, "bonded_neighbours_Å": {"N5": "Ga18 1.91, Ga15 1.92, Ga19 1.93"}, "bader_charges_e": {"N5": -1.24}, "moments_muB": {"cell": 1.0, "N5": 0.73}, "gap_eV": {"r²SCAN+rVV10": 0.77, "HSE06-D3(BJ)": 1.7}, "band_edges_from_the_vacuum_eV": {"r²SCAN+rVV10": {"highest_filled": -4.59, "lowest_empty": -3.82}, "HSE06-D3(BJ)": {"highest_filled": -5.07, "lowest_empty": -3.37}}, "dipole_e_Å": 0.03, "positions_Å": "N5 1.82 3.18 16.44; Ga15 0.95 1.51 16.07; Ga18 3.68 3.18 16.00; Ga19 0.94 4.85 16.07"}, {"state": "H in the gas", "formula": "H", "bonded_neighbours_Å": {"H1": "none"}, "bader_charges_e": {"H1": 0.0}, "moments_muB": {"molecule": 1.0, "H1": 1.0}}]}, "run_times": ["relaxations with the learned potential PET-MAD and D3(BJ), 2 runs (125 to 126 atoms): 19 to 21 s each on 8 vCPUs (AMD EPYC, Intel Xeon).", "r²SCAN+rVV10 relaxation in our DFT code, with the learned potential PET-MAD choosing the steps, 4 runs (125 to 126 atoms): 219 to 445 s each on 16 vCPUs (AMD EPYC, Intel Xeon).", "r²SCAN+rVV10 single point in our DFT code, with a search for lower electronic states, 4 runs (125 to 126 atoms): 226 to 341 s each on 16 vCPUs (Intel Xeon).", "rev-vdW-DF2 single point in our DFT code, with a search for lower electronic states, 2 runs (125 to 126 atoms): 204 to 224 s each on 16 vCPUs (Intel Xeon).", "RPBE single point in our DFT code, with a search for lower electronic states, 2 runs (125 to 126 atoms): 109 to 133 s each on 16 vCPUs (AMD EPYC, Intel Xeon).", "HSE06-D3(BJ) single point in our DFT code, with a search for lower electronic states (126 atoms): 996 s on 16 vCPUs (Intel Xeon).", "ωB97M-V single point in our DFT code, with a search for lower electronic states (126 atoms): 6,765 s on 16 vCPUs (Intel Xeon).", "HSE06-D3(BJ) single point in our DFT code, with a search for lower electronic states (125 atoms): 590 s on 32 vCPUs (AMD EPYC 9755).", "r²SCAN+rVV10 relaxation of a molecule in our DFT code, with the learned potential PET-MAD choosing the steps (1 atoms): 35 s on 8 vCPUs (AMD EPYC).", "r²SCAN+rVV10 single point of a molecule in our DFT code, with a search for lower electronic states (1 atoms): 34 s on 8 vCPUs (AMD EPYC).", "rev-vdW-DF2 single point of a molecule in our DFT code, with a search for lower electronic states (1 atoms): 10 s on 8 vCPUs (AMD EPYC).", "RPBE single point of a molecule in our DFT code, with a search for lower electronic states (1 atoms): 7 s on 8 vCPUs (AMD EPYC).", "HSE06-D3(BJ) single point of a molecule in our DFT code, with a search for lower electronic states (1 atoms): 8 s on 8 vCPUs (AMD EPYC).", "ωB97M-V single point of a molecule in our DFT code, with a search for lower electronic states (1 atoms): 18 s on 8 vCPUs (AMD EPYC)."]}